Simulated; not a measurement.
{"formula": "Zn2GaCr3Se8", "space_group": "R-3m", "property": "magnetic ordering temperature, exchange couplings and magnons", "method": {"name": "r²SCAN fit to collinear orders' energies, with a classical Monte Carlo", "program": "The DFT code and UppASD 6.0.2", "known_error": "On insulators in our tests, it came within a quarter of the measured ordering temperature for 8 of 17, and was mostly too high."}, "notes": ["The couplings are from the energies of collinear orders, with the relaxed crystal held. 14 runs were made, in cells of up to 28 atoms. The k-meshes have 32 to 64 points.", "The magnons are from linear spin-wave theory without anisotropy.", "The Curie–Weiss temperature is much rougher than an ordering temperature, and can have the wrong sign where couplings compete.", "A coupling's neighbours are the number of such pairs that an atom of its first site has, on average.", "With the same couplings, quantum spins S would have mean-field and Curie–Weiss temperatures (S + 1)/S times as large as these classical ones.", "For Cr, Mn, Fe and Ni, r²SCAN's couplings are about 1.2 to 2.2 times too strong (judging by Alaei et al., arXiv:2504.15764). Classical spins order too low, which partly hides that in the temperature.", "The remaining notes are on the crystal's structure and ground state.", "r²SCAN can choose the wrong magnetic order, or give one to a crystal that really has none."], "caution": "Some of these results are doubtful; see the notes after them.", "values": {"neel_temperature_K": 134, "mean_field_temperature_K": 207, "curie_weiss_temperature_K": 114, "model_keeps_the_order": true, "magnon_bandwidth_meV": 55, "fastest_magnon_speed_km_per_s": 7.4, "slowest_magnon_speed_km_per_s": 5.4, "mean_spins_with_what_they_induce_μB": {"Cr": 3.0}, "chief_couplings": [{"pair": "Cr–Cr", "distance_Å": 3.74, "neighbours": 4, "spins": "parallel", "J_meV": 11.8}, {"pair": "Cr–Cr", "distance_Å": 6.48, "neighbours": 4, "spins": "opposed", "J_meV": -1.5}, {"pair": "Cr–Cr", "distance_Å": 7.48, "neighbours": 4, "spins": "parallel", "J_meV": -1.5}, {"pair": "Cr–Cr", "distance_Å": 7.48, "neighbours": 2, "spins": "opposed", "J_meV": -1.4}, {"pair": "Cr–Cr", "distance_Å": 7.48, "neighbours": 4, "spins": "opposed", "J_meV": -0.8}]}, "structure": {"cell": {"a": 7.477, "c": 18.322}, "sites": [["Zn", "6c", 0, 0, 0.376], ["Ga", "3a", 0, 0, 0], ["Cr", "9d", 0.5, 0, 0.5], ["Se", "6c", 0, 0, 0.2411], ["Se", "18h", 0.1551, 0.8449, 0.0879]], "relaxed_in": "r²SCAN", "starting_structure": "a calculated one from the Materials Project"}, "ground_state": {"method": "r²SCAN", "program": "dft", "energy_above_hull_meV_per_atom": 34, "magnetic_order": "antiferromagnetic"}, "notes_on_the_results": {"notes": ["They are fitted to E = −Σ J e·e over pairs of unit vectors, so a positive J favours parallel spins. There are 7 couplings, out to 7.5 Å, which take in those of longer bonds. Of the couplings, 2 are too small to tell from none, and taken as none. The fit misses the energies by 0.44 meV per spin, where those energies span 39 meV per spin. So large a misfit could hide weak couplings that matter, so the results are rough.", "All of one atom's couplings add up to: Cr +53.4 meV. In such a sum each counts as positive where it favours this order. In the model, parallel spins lie 12 meV per spin above this order, with the structure held.", "In the model this order is stable against every small turn, so no spiral, canting or other order lies lower.", "The remaining notes are on the crystal's structure and ground state.", "Without a U, the gap in r²SCAN of a compound with moments on an open d shell can be several times too narrow."]}, "run_times": {"this_property": ["r²SCAN single point, 12 runs (28 atoms, spin-polarised): from 9 s (32 k-points) to 32 s (36 k-points) on 16 vCPUs (AMD EPYC), summing to 4.4 min.", "r²SCAN single point, 2 runs (14 atoms, 4×4×4 k-mesh, spin-polarised): 24 to 36 s each on 4 vCPUs (AMD EPYC).", "UppASD, classical Heisenberg Monte Carlo temperature scan with the model's ground state and spin waves (6 spins and 54 couplings per cell, supercells of some thousands of spins): 22 s on 16 vCPUs (AMD EPYC).", "Together these used 80 vCPU-minutes."]}}